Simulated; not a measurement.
{"formula": "Rb3SrMg2Cl9", "space_group": "P-3m1", "property": "effective masses", "method": {"name": "r²SCAN+rVV10 without spin–orbit coupling or phonons, as the bare bands' conductivity masses, averaged over each edge's carriers at 300 K", "program": "The DFT code and BoltzTraP2 26.3.1", "known_error": "In our tests against HSE06 with spin–orbit coupling, r²SCAN's mean masses were 8% off for the electrons of 12 semiconductors and 13% off for the holes of nine, which were mostly too light."}, "notes": ["A carrier's mass is the harmonic mean over directions.", "The distance to the next band is the least at one k-point, among the states within 0.1 eV of the edge.", "Spin–orbit coupling splits a degenerate valence top, and can make the holes' density-of-states mass lighter.", "The remaining notes are on the crystal's structure and ground state.", "The gap of a halide in r²SCAN+rVV10 is typically 25 to 35% too narrow, by our tests."], "structure": {"cell": {"a": 7.266, "c": 9.073}, "sites": [["Rb", "1a", 0, 0, 0], ["Rb", "2d", "1/3", "2/3", 0.3162], ["Sr", "1b", 0, 0, 0.5], ["Mg", "2d", "1/3", "2/3", 0.8462], ["Cl", "3e", 0.5, 0, 0], ["Cl", "6i", 0.1753, 0.8247, 0.6868]], "relaxed_in": "r²SCAN+rVV10", "starting_structure": "a calculated one from the Alexandria database"}, "values": {"electron_mass_mₑ": 0.4, "electron_masses_by_direction_mₑ": {"in the ab plane": 0.4, "along c": 0.39}, "electron_density_of_states_mass_mₑ": 0.39, "effective_density_of_conduction_states_at_300_K_per_cm3": 6.2e+18, "conduction_bottom_at": "Γ", "distance_to_the_next_conduction_band_eV": 0.73, "hole_mass_mₑ": 2.3, "hole_masses_by_direction_mₑ": {"in the ab plane": 2.1, "along c": 2.6}, "hole_density_of_states_mass_mₑ": 8.1, "effective_density_of_valence_states_at_300_K_per_cm3": 5.8e+20, "valence_top_at": "A", "distance_to_the_next_valence_band_eV": 0.0}, "ground_state": {"method": "r²SCAN+rVV10", "program": "dft", "energy_above_hull_meV_per_atom": 34, "magnetic_order": "none"}, "notes_on_the_results": {"notes": ["Three bands meet at the valence top, to within 5 meV."]}, "run_times": {"this_property": ["r²SCAN+rVV10 single point with band energies, 6 runs (15 atoms, 36 k-points): from 3 s (bands at 24 k-points) to 23 s (bands at 258 k-points) on 16 vCPUs, summing to 61 s.", "BoltzTraP2, band interpolation and Boltzmann transport (15 atoms, 10 bands, 505 irreducible k-points): 9 s on 4 vCPUs (AMD EPYC).", "Together these used 17 vCPU-minutes."]}}